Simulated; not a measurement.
{"material": "amorphous Si₀.₅Zr₀.₅O₁.₇₁N₀.₁₉ on 4H-SiC", "family": "amorphous insulators on GaN and silicon carbide", "design": {"channel": "4H-SiC", "host": "Zr", "guest": "Si", "share": 0.5, "nitrogen": 0.1}, "what": "one cell of amorphous Si₀.₅Zr₀.₅O₁.₇₁N₀.₁₉", "formula": "Zr19N8O64Si19", "method": "Quenched from the melt with the learned potential PET-MAD, which also gave the vibrations, and relaxed with its cell in r²SCAN (our DFT code). The gap with vibrations is from one snapshot, so its difference from the gap at rest is noisy. A gap is at Γ. It passes over one filled level for every 20 anions, and up to as many empty ones that are spread over fewer than ten atoms. The optical permittivity is from r²SCAN in VASP.", "check_against_measurements": {"summary": "Barriers for holes were compared with 18 photoemission values from three groups, mostly of simple oxides on GaN. A change of insulator within one group's values was 0.63 eV off, against 1.03 eV for predicting no change, but among the metal oxides alone it was hardly better than predicting no change. Barriers for electrons failed the same check (1.6 eV off, no better than no change), and oxynitrides, the interface's own dipole and the other properties are unchecked.", "properties": {"barrier for holes": {"bar": "missed, with an error in a change of 0.63 eV, where 0.5 was allowed and predicting no change gives 1.03", "least_change_taken_as_resolved": "0.65 eV"}}, "failed": {"barrier for electrons": "an error in a change of 1.63 eV, against a bar of 0.50 and 1.60 for predicting no change"}}, "known_limit": "Against 12 measured cases on GaN and SiC, ten of this method's conduction edges were within about 0.8 eV, as often high as low. MgO's was about 3 eV too low, and that of an oxide of Al and Ti 1.5 eV too high. So a change in the barrier for electrons between insulators was no better than predicting none.", "caveats": ["By our own rule, a cell is partly crystallised if its cations' strongest Bragg peak is over half a perfect crystal's. Glassy ones have 0.15 to 0.4 of it, and some lie between.", "The hybrid's gaps of these glasses can miss those of real films by about 2 eV either way. Silica's is 9.9 eV against a measured 8.9 (Afanas'ev and Stesmans, 2000), and MgO's barriers on GaN are 2.3 eV for holes and 0.1 for electrons, against a measured 1.2 and 2.8 (Supardan and colleagues, 2019)."], "quench_ps": 13.8, "partly_crystallised": false, "density_g_cm3": 3.665, "optical_permittivity_zz": 3.352, "gap_ev": {"r2scan": 4.165, "hse06": 5.179, "dielectric_dependent_pbe0": 6.391, "dielectric_dependent_pbe0_with_vibrations": 6.126}, "cations": {"Si": {"anions_around": 4.0, "median_bond_angstrom": 1.632}, "Zr": {"anions_around": 5.737, "median_bond_angstrom": 2.107}}, "largest_force_left_ev_angstrom": 0.029, "structure_from_learned_potential": {"lattice_angstrom": [[11.622, 0.0, 0.0], [0.0, 11.622, 0.0], [0.0, 0.0, 11.622]], "sites_fractional": [["O", 0.9215, 0.3876, 0.3186], ["Si", 0.6131, 0.1708, 0.8978], ["O", 0.9493, 0.351, 0.8072], ["N", 0.8099, 0.7346, 0.107], ["Si", 0.1242, 0.8027, 0.4893], ["O", 0.5402, 0.5427, 0.3332], ["Si", 0.6432, 0.6035, 0.404], ["O", 0.5574, 0.2878, 0.9545], ["O", 0.4825, 0.2194, 0.6914], ["Zr", 0.5875, 0.9465, 0.0221], ["O", 0.7768, 0.2978, 0.1148], ["Zr", 0.3755, 0.9449, 0.8364], ["O", 0.9264, 0.349, 0.5552], ["Zr", 0.3777, 0.3264, 0.5869], ["O", 0.7741, 0.8832, 0.4485], ["O", 0.5194, 0.0597, 0.8878], ["O", 0.4223, 0.154, 0.5025], ["Zr", 0.8343, 0.7034, 0.9388], ["Si", 0.4875, 0.3019, 0.0742], ["O", 0.8221, 0.1796, 0.3264], ["O", 0.2054, 0.4183, 0.1209], ["Si", 0.3499, 0.8381, 0.4245], ["Si", 0.9727, 0.9623, 0.8805], ["O", 0.4684, 0.8996, 0.4582], ["Zr", 0.7192, 0.1348, 0.1791], ["O", 0.4835, 0.4252, 0.1417], ["N", 0.8707, 0.8817, 0.9429], ["O", 0.3232, 0.6212, 0.0669], ["Si", 0.4464, 0.4587, 0.2753], ["Zr", 0.92, 0.4948, 0.4487], ["O", 0.173, 0.3567, 0.9183], ["O", 0.6992, 0.7017, 0.8415], ["O", 0.8928, 0.0903, 0.1459], ["O", 0.5302, 0.4425, 0.5769], ["O", 0.2235, 0.9693, 0.1233], ["Zr", 0.6189, 0.8638, 0.535], ["O", 0.6184, 0.0897, 0.3318], ["Zr", 0.082, 0.2695, 0.4817], ["O", 0.1256, 0.6219, 0.1689], ["Zr", 0.8356, 0.2722, 0.7083], ["O", 0.6807, 0.1035, 0.0035], ["Zr", 0.9702, 0.0097, 0.6445], ["Zr", 0.2311, 0.5665, 0.4329], ["N", 0.4859, 0.6537, 0.7574], ["O", 0.8336, 0.5015, 0.963], ["O", 0.353, 0.7061, 0.4757], ["N", 0.2712, 0.7844, 0.8422], ["Zr", 0.3826, 0.6675, 0.9107], ["Zr", 0.1229, 0.7232, 0.778], ["O", 0.2454, 0.297, 0.4864], ["O", 0.0895, 0.4711, 0.4608], ["O", 0.8547, 0.8667, 0.6474], ["O", 0.72, 0.6733, 0.3142], ["Si", 0.1758, 0.0535, 0.0239], ["O", 0.0035, 0.8781, 0.4962], ["O", 0.1346, 0.7272, 0.6086], ["O", 0.7093, 0.9534, 0.1522], ["O", 0.146, 0.5305, 0.7961], ["O", 0.5411, 0.2106, 0.1666], ["O", 0.076, 0.2055, 0.3242], ["N", 0.1265, 0.7091, 0.3804], ["O", 0.8888, 0.6734, 0.5071], ["O", 0.7058, 0.2019, 0.8013], ["Si", 0.2239, 0.3069, 0.0415], ["O", 0.7208, 0.4931, 0.4604], ["O", 0.6066, 0.0488, 0.5744], ["Si", 0.3381, 0.9595, 0.201], ["Zr", 0.8842, 0.9096, 0.1179], ["Si", 0.8739, 0.8097, 0.5222], ["N", 0.5067, 0.8208, 0.9158], ["O", 0.444, 0.341, 0.351], ["O", 0.3247, 0.5048, 0.5651], ["O", 0.9912, 0.6473, 0.8803], ["O", 0.939, 0.0745, 0.8036], ["O", 0.3358, 0.848, 0.2844], ["Si", 0.8084, 0.6399, 0.2127], ["Zr", 0.9565, 0.25, 0.2194], ["Si", 0.5798, 0.7568, 0.7995], ["Zr", 0.0065, 0.464, 0.9094], ["O", 0.0115, 0.8265, 0.2043], ["O", 0.4514, 0.9558, 0.1176], ["O", 0.5985, 0.8535, 0.7024], ["O", 0.7359, 0.4068, 0.6734], ["N", 0.5997, 0.6867, 0.5116], ["O", 0.9339, 0.6266, 0.2802], ["O", 0.1508, 0.1886, 0.0686], ["O", 0.0486, 0.8904, 0.7824], ["O", 0.3542, 0.497, 0.8723], ["Si", 0.4826, 0.1012, 0.6196], ["Si", 0.2472, 0.433, 0.818], ["Si", 0.0524, 0.7046, 0.2563], ["Zr", 0.4624, 0.6119, 0.5948], ["O", 0.0726, 0.1269, 0.5776], ["O", 0.97, 0.387, 0.0774], ["O", 0.2624, 0.0469, 0.9156], ["O", 0.403, 0.0031, 0.6815], ["N", 0.3161, 0.5259, 0.2831], ["O", 0.8426, 0.1233, 0.5989], ["Si", 0.6626, 0.4044, 0.558], ["Si", 0.8298, 0.4226, 0.0817], ["O", 0.3556, 0.267, 0.0419], ["O", 0.3413, 0.0775, 0.2732], ["Si", 0.2461, 0.5507, 0.1568], ["O", 0.2322, 0.8922, 0.4821], ["Zr", 0.4642, 0.1703, 0.3341], ["Zr", 0.7326, 0.1286, 0.4637], ["O", 0.0514, 0.9986, 0.9923], ["O", 0.7748, 0.5097, 0.1748], ["O", 0.6649, 0.2769, 0.5019], ["O", 0.2739, 0.3409, 0.7214]]}, "structure_after_r2scan": {"lattice_angstrom": [[11.856, 0.092, 0.133], [0.092, 10.997, 0.376], [0.133, 0.376, 11.842]], "sites_fractional": [["O", 0.956, 0.3732, 0.3453], ["Si", 0.6113, 0.1757, 0.9], ["O", 0.938, 0.3596, 0.8121], ["N", 0.8252, 0.7305, 0.101], ["Si", 0.1218, 0.8178, 0.4795], ["O", 0.5434, 0.5429, 0.3123], ["Si", 0.6353, 0.6049, 0.3869], ["O", 0.5506, 0.293, 0.9557], ["O", 0.4748, 0.2182, 0.6895], ["Zr", 0.5938, 0.9351, 0.0184], ["O", 0.7525, 0.3004, 0.1055], ["Zr", 0.3759, 0.945, 0.844], ["O", 0.9285, 0.3489, 0.566], ["Zr", 0.3657, 0.3275, 0.5916], ["O", 0.7754, 0.9043, 0.4719], ["O", 0.523, 0.0596, 0.8886], ["O", 0.4042, 0.1566, 0.5092], ["Zr", 0.8413, 0.7135, 0.9331], ["Si", 0.484, 0.2963, 0.077], ["O", 0.8181, 0.1811, 0.3253], ["O", 0.1966, 0.4107, 0.1338], ["Si", 0.3445, 0.8463, 0.4159], ["Si", 0.9782, 0.981, 0.8819], ["O", 0.4554, 0.9254, 0.4397], ["Zr", 0.7151, 0.1313, 0.1821], ["O", 0.4801, 0.4261, 0.1364], ["N", 0.8717, 0.8995, 0.9392], ["O", 0.3142, 0.6091, 0.059], ["Si", 0.4475, 0.4544, 0.2693], ["Zr", 0.9141, 0.5025, 0.4612], ["O", 0.1694, 0.354, 0.9286], ["O", 0.7046, 0.7159, 0.8458], ["O", 0.8888, 0.0941, 0.1499], ["O", 0.5245, 0.4408, 0.5694], ["O", 0.2286, 0.9503, 0.1194], ["Zr", 0.6074, 0.8674, 0.5121], ["O", 0.6263, 0.075, 0.341], ["Zr", 0.0821, 0.2858, 0.4674], ["O", 0.1261, 0.6254, 0.1796], ["Zr", 0.8386, 0.2708, 0.7116], ["O", 0.6773, 0.1014, 0.0052], ["Zr", 0.9868, 0.0156, 0.6467], ["Zr", 0.2354, 0.5551, 0.441], ["N", 0.5018, 0.634, 0.7636], ["O", 0.8355, 0.5093, 0.9701], ["O", 0.347, 0.7119, 0.4824], ["N", 0.2774, 0.7778, 0.8366], ["Zr", 0.3867, 0.6507, 0.9057], ["Zr", 0.1282, 0.7287, 0.7757], ["O", 0.2437, 0.3444, 0.4703], ["O", 0.079, 0.4916, 0.4799], ["O", 0.8864, 0.8589, 0.6602], ["O", 0.721, 0.6827, 0.3043], ["Si", 0.1767, 0.0479, 0.0265], ["O", 0.999, 0.8941, 0.4819], ["O", 0.1313, 0.757, 0.6097], ["O", 0.7105, 0.9439, 0.1512], ["O", 0.1371, 0.5258, 0.7874], ["O", 0.5371, 0.195, 0.1689], ["O", 0.0839, 0.1835, 0.3309], ["N", 0.1282, 0.7118, 0.3848], ["O", 0.8813, 0.6781, 0.5141], ["O", 0.7016, 0.2058, 0.8011], ["Si", 0.2236, 0.3036, 0.0517], ["O", 0.7156, 0.4945, 0.451], ["O", 0.5972, 0.0502, 0.5699], ["Si", 0.3437, 0.9491, 0.1903], ["Zr", 0.8859, 0.913, 0.1126], ["Si", 0.8799, 0.8207, 0.5325], ["N", 0.5068, 0.8154, 0.9047], ["O", 0.4535, 0.3262, 0.3446], ["O", 0.3217, 0.5133, 0.5877], ["O", 0.9975, 0.6536, 0.8824], ["O", 0.9468, 0.0994, 0.7971], ["O", 0.3438, 0.8318, 0.2798], ["Si", 0.8177, 0.6387, 0.2161], ["Zr", 0.9647, 0.238, 0.2345], ["Si", 0.5836, 0.7508, 0.7937], ["Zr", 0.0037, 0.4605, 0.9128], ["O", 0.0091, 0.8364, 0.2099], ["O", 0.4538, 0.9404, 0.1059], ["O", 0.6007, 0.8333, 0.6753], ["O", 0.7325, 0.4106, 0.6625], ["N", 0.5833, 0.6878, 0.4892], ["O", 0.9347, 0.6274, 0.2927], ["O", 0.1528, 0.1797, 0.0832], ["O", 0.0605, 0.9081, 0.7925], ["O", 0.3444, 0.4842, 0.8551], ["Si", 0.4762, 0.0985, 0.6191], ["Si", 0.2358, 0.4214, 0.8123], ["Si", 0.0541, 0.7081, 0.2659], ["Zr", 0.4622, 0.6157, 0.6028], ["O", 0.0863, 0.1373, 0.5739], ["O", 0.9616, 0.372, 0.084], ["O", 0.2596, 0.0527, 0.9172], ["O", 0.4053, 0.989, 0.6846], ["N", 0.3176, 0.5241, 0.2843], ["O", 0.8493, 0.1199, 0.5998], ["Si", 0.6571, 0.4017, 0.5542], ["Si", 0.8264, 0.4193, 0.0856], ["O", 0.354, 0.2655, 0.0473], ["O", 0.3484, 0.071, 0.2583], ["Si", 0.2427, 0.5473, 0.1635], ["O", 0.2268, 0.9116, 0.4578], ["Zr", 0.4658, 0.1437, 0.3438], ["Zr", 0.7415, 0.1192, 0.4683], ["O", 0.051, 0.0049, 0.9949], ["O", 0.7919, 0.4991, 0.1913], ["O", 0.666, 0.2709, 0.5031], ["O", 0.2547, 0.3214, 0.722]]}, "run_times": ["r²SCAN and HSE06 on the channel's crystal in our DFT code (8 atoms): 8 s on 16 vCPUs (Intel Xeon).", "melt, quench and vibrations of the glass with PET-MAD, 6 runs (110 atoms): 989 to 2,189 s each on 4 vCPUs (AMD EPYC, Intel Xeon).", "r²SCAN relaxation of the glass in our DFT code, 6 runs (110 atoms): 156 to 483 s each on 16 vCPUs (AMD EPYC).", "levels of the glass in our DFT code, once with HSE06 and twice with dielectric-dependent PBE0, 6 runs (110 atoms): 229 to 581 s each on 16 vCPUs (AMD EPYC, Intel Xeon).", "melt and quench of the insulator on the channel with PET-MAD, 10 runs (284 atoms): 714 to 1,800 s each on 16 vCPUs (AMD EPYC, Intel Xeon).", "r²SCAN relaxation of the stack in our DFT code, 10 runs (380 atoms): 240 to 315 s each on 16 vCPUs (AMD EPYC)."]}